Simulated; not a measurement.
{"formula": "Na4ZnP2", "space_group": "R-3m", "property": "orbital make-up of the electronic states", "method": {"name": "r²SCAN+rVV10, with Löwdin's projections of the states", "program": "our DFT code", "known_error": "In our tests on 61 crystals, our DFT code and VASP agreed within 0.05 eV on a centre and 1 point on a share nine times in ten, but another choice of orbitals often changes a share by 10 to 60% of itself, and typically moves a centre by 0.1 eV, or by 0.3 for an early metal's d and 0.7 for a metal's p."}, "notes": ["Our DFT code projects the states on free atoms' orbitals, made orthogonal by Löwdin's method, and our own script averages over energy, so counts and shares are approximate.", "A shell's centre is the mean energy of the middle 80% of its filled states, over all its element's atoms, and its marks are the means around their 10% and 90% points. Its count includes its share of the bonds, so a formally empty shell has one too.", "In our tests against measurement (in arXiv:1505.05245 and arXiv:2007.11150), r²SCAN put the d states of Zn and Cd 1.6 to 3.2 eV too high.", "Energies are from the valence-band top, and states are counted down to −17 eV. A shell may have gaps between its marks, so its centre is a mean and needn't be a level. Weight in a distant band can pull a mark far out, and the centre too.", "The shares of the highest filled and the lowest empty state are means over any states that are degenerate with them. Those within 0.3 eV can differ, since a flatter band nearby can outweigh that state.", "The remaining notes are on the crystal's structure and ground state.", "The gap in r²SCAN+rVV10 is typically 20 to 30% too narrow, by our tests."], "caution": "Some of these results are doubtful; see the notes after them.", "values": {"filled_shells": {"Zn 3d": {"electrons_per_atom": 9.9, "centre_eV": -6.9, "lower_mark_eV": -7.1, "upper_mark_eV": -6.7}, "P 3p": {"electrons_per_atom": 4.7, "centre_eV": -1.3, "lower_mark_eV": -3.0, "upper_mark_eV": -0.3}}, "shares_within_0.3_eV_of_the_valence_band_top_percent": {"P 3p": 95, "Zn 3d": 2, "the rest": 3}, "shares_within_0.3_eV_of_the_conduction_band_bottom_percent": {"P 3p": 12, "Zn 3d": 1, "the rest": 87}, "shares_of_the_highest_filled_state_percent": {"P 3p": 96, "Zn 3d": 2, "the rest": 2}, "shares_of_the_lowest_empty_state_percent": {"P 3p": 7, "Zn 3d": 2, "the rest": 91}}, "structure": {"cell": {"a": 4.943, "c": 24.331}, "sites": [["Na", "6c", 0, 0, 0.208], ["Na", "6c", 0, 0, 0.3963], ["Zn", "3a", 0, 0, 0], ["P", "6c", 0, 0, 0.0899]], "relaxed_in": "r²SCAN+rVV10", "starting_structure": "a calculated one, made by putting other elements into a structure from the Materials Project or the Crystallography Open Database and relaxing it with the learned potential PET-OMat"}, "ground_state": {"method": "r²SCAN+rVV10", "program": "our DFT code", "energy_above_hull_meV_per_atom": 19, "magnetic_order": "none"}, "notes_on_the_results": {"notes": ["The rest of the states lies in shells that aren't named, such as most elements' outer s, or in no orbital, as between the atoms. At the conduction-band bottom it is so large that the named shells are a poor description. Most metals' empty p shells aren't projected on, so their neighbours' counts and shares take in part of that weight."]}, "run_times": {"this_property": ["Our DFT code, r²SCAN+rVV10 single point with density of states (7 atoms, 6×6×6 k-mesh, 13×13×13 k-mesh for the density of states): 14 s on 16 vCPUs (Intel Xeon)."]}}